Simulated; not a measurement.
{"material": "amorphous Hf₀.₉B₀.₁O₁.₉₅ on GaN", "family": "amorphous insulators on GaN and silicon carbide", "design": {"channel": "GaN", "host": "Hf", "guest": "B", "share": 0.1, "nitrogen": 0}, "what": "one cell of amorphous Hf₀.₉B₀.₁O₁.₉₅", "formula": "Hf31B4O68", "method": "Quenched from the melt with the learned potential PET-MAD, which also gave the vibrations, and relaxed with its cell in r²SCAN (our DFT code). The gap with vibrations is from one snapshot, so its difference from the gap at rest is noisy. A gap is at Γ. It passes over one filled level for every 20 anions, and up to as many empty ones that are spread over fewer than ten atoms. The optical permittivity is from r²SCAN in VASP.", "check_against_measurements": {"summary": "Barriers for holes were compared with 18 photoemission values from three groups, mostly of simple oxides on GaN. A change of insulator within one group's values was 0.63 eV off, against 1.03 eV for predicting no change, but among the metal oxides alone it was hardly better than predicting no change. Barriers for electrons failed the same check (1.6 eV off, no better than no change), and oxynitrides, the interface's own dipole and the other properties are unchecked.", "properties": {"barrier for holes": {"bar": "missed, with an error in a change of 0.63 eV, where 0.5 was allowed and predicting no change gives 1.03", "least_change_taken_as_resolved": "0.65 eV"}}, "failed": {"barrier for electrons": "an error in a change of 1.63 eV, against a bar of 0.50 and 1.60 for predicting no change"}}, "known_limit": "Against 12 measured cases on GaN and SiC, ten of this method's conduction edges were within about 0.8 eV, as often high as low. MgO's was about 3 eV too low, and that of an oxide of Al and Ti 1.5 eV too high. So a change in the barrier for electrons between insulators was no better than predicting none.", "caveats": ["By our own rule, a cell is partly crystallised if its cations' strongest Bragg peak is over half a perfect crystal's. Glassy ones have 0.15 to 0.4 of it, and some lie between.", "The hybrid's gaps of these glasses can miss those of real films by about 2 eV either way. Silica's is 9.9 eV against a measured 8.9 (Afanas'ev and Stesmans, 2000), and MgO's barriers on GaN are 2.3 eV for holes and 0.1 for electrons, against a measured 1.2 and 2.8 (Supardan and colleagues, 2019)."], "quench_ps": 13.8, "partly_crystallised": false, "density_g_cm3": 8.368, "optical_permittivity_zz": 3.917, "gap_ev": {"r2scan": 4.481, "hse06": 5.62, "dielectric_dependent_pbe0": 6.441, "dielectric_dependent_pbe0_with_vibrations": 6.094}, "cations": {"B": {"anions_around": 3.25, "median_bond_angstrom": 1.393}, "Hf": {"anions_around": 6.452, "median_bond_angstrom": 2.108}}, "largest_force_left_ev_angstrom": 0.058, "structure_from_learned_potential": {"lattice_angstrom": [[10.963, 0.0, 0.0], [0.0, 10.963, 0.0], [0.0, 0.0, 10.963]], "sites_fractional": [["B", 0.7144, 0.8381, 0.3668], ["O", 0.3888, 0.1725, 0.3062], ["Hf", 0.1189, 0.5046, 0.7813], ["Hf", 0.5036, 0.5669, 0.1938], ["Hf", 0.7032, 0.3613, 0.2713], ["Hf", 0.1994, 0.2166, 0.5666], ["O", 0.3793, 0.5056, 0.3358], ["O", 0.713, 0.1218, 0.7297], ["O", 0.234, 0.0243, 0.1333], ["O", 0.3685, 0.3091, 0.5582], ["O", 0.4501, 0.9823, 0.8432], ["O", 0.4862, 0.512, 0.6494], ["Hf", 0.9082, 0.6428, 0.3157], ["O", 0.699, 0.8145, 0.4933], ["Hf", 0.3632, 0.0719, 0.9953], ["O", 0.8795, 0.7305, 0.9331], ["O", 0.6898, 0.8703, 0.8182], ["Hf", 0.5365, 0.8336, 0.9171], ["O", 0.2195, 0.3337, 0.377], ["Hf", 0.2091, 0.5322, 0.411], ["B", 0.014, 0.7744, 0.6851], ["Hf", 0.3609, 0.6817, 0.6652], ["O", 0.0532, 0.687, 0.7666], ["O", 0.7909, 0.7758, 0.296], ["O", 0.8888, 0.7729, 0.665], ["O", 0.5137, 0.413, 0.88], ["Hf", 0.501, 0.1054, 0.7177], ["O", 0.3919, 0.7031, 0.1567], ["O", 0.1418, 0.578, 0.9619], ["O", 0.8262, 0.3153, 0.1244], ["O", 0.2126, 0.0321, 0.8894], ["Hf", 0.8372, 0.4675, 0.0322], ["O", 0.4057, 0.2177, 0.8536], ["O", 0.0227, 0.2696, 0.5741], ["Hf", 0.9115, 0.3995, 0.5078], ["Hf", 0.0366, 0.7164, 0.0377], ["O", 0.6329, 0.9236, 0.3233], ["O", 0.5204, 0.7308, 0.753], ["O", 0.7901, 0.5227, 0.4128], ["Hf", 0.4228, 0.3313, 0.3806], ["Hf", 0.6136, 0.5658, 0.4971], ["O", 0.5916, 0.6349, 0.3306], ["Hf", 0.8742, 0.1516, 0.2325], ["O", 0.3151, 0.5406, 0.808], ["O", 0.1065, 0.0752, 0.6574], ["Hf", 0.4975, 0.8686, 0.4759], ["O", 0.2256, 0.5724, 0.5855], ["O", 0.2025, 0.3445, 0.7268], ["O", 0.4738, 0.6924, 0.5133], ["O", 0.3448, 0.8585, 0.596], ["Hf", 0.3127, 0.6458, 0.9813], ["Hf", 0.8237, 0.9079, 0.9515], ["O", 0.292, 0.2357, 0.0732], ["O", 0.334, 0.0933, 0.6457], ["O", 0.2075, 0.7833, 0.0502], ["O", 0.5946, 0.3896, 0.4314], ["O", 0.9931, 0.1813, 0.8793], ["Hf", 0.582, 0.5663, 0.8074], ["O", 0.5192, 0.3623, 0.2049], ["O", 0.8834, 0.0236, 0.5674], ["O", 0.8872, 0.9823, 0.7957], ["Hf", 0.9357, 0.1457, 0.71], ["Hf", 0.4467, 0.3266, 0.0319], ["O", 0.8013, 0.2953, 0.6441], ["O", 0.9687, 0.5037, 0.6529], ["O", 0.3677, 0.487, 0.0673], ["O", 0.6868, 0.5048, 0.1437], ["O", 0.9242, 0.0167, 0.3345], ["O", 0.7375, 0.5384, 0.8924], ["Hf", 0.2991, 0.8542, 0.2077], ["O", 0.0112, 0.7653, 0.4243], ["Hf", 0.0355, 0.9648, 0.4628], ["B", 0.6969, 0.2381, 0.6802], ["O", 0.0262, 0.5059, 0.3968], ["Hf", 0.7575, 0.9232, 0.6517], ["O", 0.5127, 0.6561, 0.966], ["Hf", 0.0742, 0.0783, 0.0014], ["O", 0.6634, 0.8729, 0.0458], ["O", 0.154, 0.107, 0.4196], ["O", 0.1518, 0.8958, 0.3277], ["Hf", 0.2397, 0.9432, 0.7236], ["O", 0.2955, 0.781, 0.8185], ["O", 0.0933, 0.8545, 0.6349], ["Hf", 0.8647, 0.6074, 0.77], ["O", 0.2062, 0.6921, 0.3253], ["O", 0.5279, 0.1497, 0.0553], ["O", 0.8584, 0.2915, 0.3631], ["O", 0.7981, 0.0472, 0.0906], ["O", 0.0305, 0.7517, 0.2156], ["O", 0.9336, 0.5747, 0.138], ["O", 0.5772, 0.2748, 0.676], ["B", 0.102, 0.7763, 0.3263], ["O", 0.0468, 0.1763, 0.1588], ["O", 0.7137, 0.5833, 0.6619], ["Hf", 0.2169, 0.1743, 0.2553], ["O", 0.4434, 0.9258, 0.0775], ["O", 0.3991, 0.9165, 0.3397], ["O", 0.9574, 0.4758, 0.881], ["Hf", 0.3896, 0.3729, 0.7354], ["O", 0.0009, 0.915, 0.0164], ["O", 0.5767, 0.9845, 0.6001], ["Hf", 0.6205, 0.0231, 0.1577], ["O", 0.6821, 0.1722, 0.2582]]}, "structure_after_r2scan": {"lattice_angstrom": [[11.343, 0.151, 0.093], [0.151, 11.059, 0.114], [0.093, 0.114, 10.546]], "sites_fractional": [["B", 0.7143, 0.8366, 0.3678], ["O", 0.3874, 0.1836, 0.3023], ["Hf", 0.1214, 0.511, 0.7792], ["Hf", 0.5095, 0.569, 0.1776], ["Hf", 0.7082, 0.3678, 0.2781], ["Hf", 0.2028, 0.2164, 0.5709], ["O", 0.3749, 0.503, 0.345], ["O", 0.6902, 0.1102, 0.718], ["O", 0.2362, 0.0276, 0.1352], ["O", 0.3927, 0.2804, 0.5734], ["O", 0.4634, 0.993, 0.8306], ["O", 0.4883, 0.5145, 0.6494], ["Hf", 0.9114, 0.6447, 0.3216], ["O", 0.6968, 0.8147, 0.4979], ["Hf", 0.3642, 0.0706, 0.985], ["O", 0.8723, 0.7273, 0.9394], ["O", 0.6928, 0.8543, 0.8131], ["Hf", 0.5341, 0.8371, 0.9144], ["O", 0.2273, 0.3331, 0.4015], ["Hf", 0.2059, 0.5307, 0.4124], ["B", 0.0113, 0.7789, 0.6877], ["Hf", 0.3643, 0.6806, 0.6618], ["O", 0.0491, 0.6904, 0.7739], ["O", 0.7901, 0.7738, 0.2957], ["O", 0.8913, 0.7818, 0.668], ["O", 0.5127, 0.4143, 0.8873], ["Hf", 0.4918, 0.1217, 0.6927], ["O", 0.3815, 0.6952, 0.1602], ["O", 0.1471, 0.575, 0.966], ["O", 0.834, 0.3178, 0.1245], ["O", 0.2166, 0.027, 0.8864], ["Hf", 0.8437, 0.4719, 0.0345], ["O", 0.4046, 0.2218, 0.8492], ["O", 0.027, 0.2725, 0.5814], ["Hf", 0.9155, 0.3974, 0.5116], ["Hf", 0.0336, 0.7123, 0.0318], ["O", 0.6336, 0.9228, 0.3205], ["O", 0.5133, 0.7248, 0.7592], ["O", 0.79, 0.5177, 0.4111], ["Hf", 0.4276, 0.3338, 0.3856], ["Hf", 0.6151, 0.5663, 0.4958], ["O", 0.5903, 0.6314, 0.3208], ["Hf", 0.8811, 0.1571, 0.2327], ["O", 0.3146, 0.5422, 0.8089], ["O", 0.1034, 0.0709, 0.6526], ["Hf", 0.4952, 0.8706, 0.4679], ["O", 0.2236, 0.5794, 0.5891], ["O", 0.21, 0.353, 0.7177], ["O", 0.4811, 0.6957, 0.5112], ["O", 0.3421, 0.8544, 0.5862], ["Hf", 0.3078, 0.6476, 0.9828], ["Hf", 0.8169, 0.9044, 0.9551], ["O", 0.2909, 0.2377, 0.0687], ["O", 0.3222, 0.083, 0.6408], ["O", 0.1974, 0.7804, 0.0505], ["O", 0.5941, 0.3916, 0.4358], ["O", 0.0026, 0.1692, 0.8823], ["Hf", 0.5867, 0.5637, 0.8138], ["O", 0.5273, 0.368, 0.2051], ["O", 0.8852, 0.0245, 0.5682], ["O", 0.8678, 0.9931, 0.8013], ["Hf", 0.942, 0.1421, 0.7104], ["Hf", 0.4428, 0.3227, 0.0401], ["O", 0.8057, 0.2815, 0.6599], ["O", 0.9685, 0.5114, 0.6502], ["O", 0.3674, 0.4844, 0.0712], ["O", 0.6934, 0.504, 0.1421], ["O", 0.9278, 0.0152, 0.3306], ["O", 0.7422, 0.5342, 0.89], ["Hf", 0.2933, 0.8482, 0.2043], ["O", 0.0091, 0.7629, 0.4291], ["Hf", 0.0379, 0.9689, 0.4636], ["B", 0.6967, 0.2329, 0.6868], ["O", 0.0273, 0.5006, 0.3978], ["Hf", 0.7493, 0.9351, 0.6496], ["O", 0.5247, 0.6536, 0.982], ["Hf", 0.0793, 0.062, 0.0067], ["O", 0.6516, 0.8944, 0.0433], ["O", 0.1535, 0.108, 0.4163], ["O", 0.1475, 0.8914, 0.3259], ["Hf", 0.2364, 0.9376, 0.7174], ["O", 0.2941, 0.7783, 0.817], ["O", 0.0911, 0.855, 0.6357], ["Hf", 0.8631, 0.6138, 0.7671], ["O", 0.198, 0.6889, 0.3227], ["O", 0.5182, 0.1404, 0.064], ["O", 0.8605, 0.2894, 0.3697], ["O", 0.8025, 0.0495, 0.0937], ["O", 0.0258, 0.7523, 0.2141], ["O", 0.9358, 0.575, 0.1428], ["O", 0.5874, 0.2867, 0.6864], ["B", 0.0964, 0.7745, 0.3262], ["O", 0.0506, 0.1734, 0.1594], ["O", 0.7133, 0.587, 0.6597], ["Hf", 0.2204, 0.1771, 0.2509], ["O", 0.414, 0.9037, 0.0492], ["O", 0.4009, 0.9168, 0.3246], ["O", 0.9636, 0.486, 0.884], ["Hf", 0.3932, 0.3801, 0.739], ["O", 0.9952, 0.9085, 0.0075], ["O", 0.5658, 0.993, 0.5814], ["Hf", 0.6345, 0.0393, 0.1651], ["O", 0.6902, 0.1807, 0.264]]}, "run_times": ["r²SCAN and HSE06 on the channel's crystal in our DFT code (4 atoms): 11 s on 16 vCPUs (Intel Xeon).", "melt, quench and vibrations of the glass with PET-MAD, 6 runs (103 atoms): 1,745 to 2,161 s each on 4 vCPUs (AMD EPYC).", "r²SCAN relaxation of the glass in our DFT code, 6 runs (103 atoms): 133 to 695 s each on 16 vCPUs (AMD EPYC, Intel Xeon).", "levels of the glass in our DFT code, once with HSE06 and twice with dielectric-dependent PBE0, 6 runs (103 atoms): 471 to 980 s each on 16 vCPUs (AMD EPYC).", "melt and quench of the insulator on the channel with PET-MAD, 10 runs (286 atoms): 1,378 to 2,727 s each on 16 vCPUs (AMD EPYC, Intel Xeon).", "r²SCAN relaxation of the stack in our DFT code, 10 runs (376 atoms): 336 to 963 s each on 16 vCPUs (AMD EPYC, Intel Xeon)."]}